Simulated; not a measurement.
{"formula": "SrAgScF6", "space_group": "P-31c", "property": "large polarons", "method": {"name": "r²SCAN, by Fröhlich's model and Feynman's solution of it, from the band masses, the Born charges and the vibrations at Γ", "program": "dft", "known_error": "In our tests on six simple semiconductors and halides, the electrons' coupling lay within 20% of the value that follows from measurements in five (listed by Devreese, arXiv:cond-mat/0004497) and was half of it in CuCl (whose measured phonon we took from memory), and holes, edges of d or f bands and compounds of Pb, Bi or Po weren't tested."}, "notes": ["Masses are in electron masses, at the polar phonons' energy from each band edge, and α is the Fröhlich coupling. The model leaves out short-range forces, which can trap a carrier whatever its α.", "The remaining notes are on the crystal's structure and ground state.", "r²SCAN puts Cu's and Ag's filled d levels too high, so such a compound's gap is typically 1 to 2 eV too narrow, and can close."], "caution": "Some of these results are doubtful; see the notes after them.", "structure": {"cell": {"a": 5.817, "c": 10.055}, "sites": [["Ag", "2c", "1/3", "2/3", 0.25], ["Sr", "2b", 0, 0, 0], ["Sc", "2d", "2/3", "1/3", 0.25], ["F", "12i", 0.0562, 0.3716, 0.6358]], "relaxed_in": "r²SCAN", "starting_structure": "a calculated one from the Alexandria database"}, "values": {"electron_frohlich_coupling": null, "electron_polaron_binding_meV": null, "electron_polaron_mass_m_e": null, "hole_frohlich_coupling": null, "hole_polaron_binding_meV": null, "hole_polaron_mass_m_e": null, "mean_longitudinal_polar_phonon_meV": null}, "ground_state": {"method": "r²SCAN", "program": "dft", "energy_above_hull_meV_per_atom": 60, "magnetic_order": "none"}, "notes_on_the_results": {"notes": ["A polar vibration is so soft that the coupling depends on small errors in the forces. The lowest polar one lies at 9i cm⁻¹, and its kinetic energy is 51% F and 40% Ag. Adding (2.5 meV)² to the square of each vibration's energy changes the coupling by more than our limit of 8%.", "ε∞ is 2.26 and ε₀ is too large to be sure of, and 1/ε∞ − 1/ε₀, as a mean over directions, is 0.441. The longitudinal polar modes that screen most lie between 2 and 68 meV. One mean stands for them only roughly. Of all this, only ε∞ counts as a value.", "Electrons, at Γ: the conductivity mass is 0.65, and α uses ⟨√m⟩² = 0.65. Summed over the polar modes, α is 13.14, and with a mean phonon of 17 meV the length √(ħ/2mω) is 18.9 Å. The polaron is bound by 350 meV, and its mass is 280. The polaron's binding and mass are unsure, since so strongly coupled a carrier may well trap itself and hop, which a large polaron's model doesn't describe. None of these numbers for the electrons counts as a value, since they rest on that soft vibration.", "Holes, at Γ: their bands are flat in some direction, so they have no mass, and the model doesn't apply.", "The lowest vibration at Γ, at 9i cm⁻¹, is too near zero to tell whether the crystal would distort."]}, "run_times": {"this_property": ["r²SCAN DFPT Γ-point phonons, permittivity and Born charges with their ground state (18 atoms, 48 k-points, further k-points of its own for the field's response): 54 s on 16 vCPUs (Intel Xeon).", "r²SCAN single point with band energies (18 atoms, 48 k-points, bands at 56 k-points): 10 s on 16 vCPUs (Intel Xeon).", "Together these used 17 vCPU-minutes."]}}